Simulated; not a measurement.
{"formula": "LaYSn", "space_group": "I4/mmm", "property": "Bader charges", "method": {"name": "r²SCAN, with Bader's analysis of the density", "program": "our DFT code", "known_error": "In our tests on over 100 crystals, our DFT code's and VASP's mean charges of an element differed by 0.01 e in the median, and by about 0.3 e at most, in perchlorates, where our DFT code's match a calculation with all the electrons."}, "notes": ["A Bader charge is not an oxidation state: in a salt it's usually smaller, and in an alloy it also counts how the atoms share the space.", "Our own script averages the atoms' charges, and gives any maximum of the density on a bond between two like atoms of a non-metal or metalloid to those atoms.", "Electrons between the atoms, as in an electride, count as an atom's unless the density has a maximum there.", "The values leave out spin–orbit coupling.", "The remaining notes are on the crystal's structure and ground state.", "r²SCAN can give a metal moments that are too large, or that the real one lacks, and can choose the wrong order."], "values": {"mean_charges_e": {"La": 1.28, "Y": 0.95, "Sn": -2.23}, "mean_basin_volumes_Å3": {"La": 28.6, "Y": 23.0, "Sn": 45.9}}, "structure": {"cell": {"a": 4.732, "c": 17.424}, "sites": [["La", "4e", 0, 0, 0.1782], ["Y", "4c", 0, 0.5, 0], ["Sn", "4e", 0, 0, 0.3722]], "relaxed_in": "r²SCAN", "starting_structure": "a calculated one from the Alexandria database"}, "ground_state": {"method": "r²SCAN", "program": "our DFT code", "energy_above_hull_meV_per_atom": 0, "magnetic_order": "ferromagnetic"}, "run_times": {"this_property": ["Our DFT code, r²SCAN single point with Bader charges (6 atoms, 512 k-points, spin-polarised): 61 s on 4 vCPUs (AMD EPYC)."]}}